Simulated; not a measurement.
{"series": "Capture at the (+1/0) level of N_O in crystalline InGaZnO₄, with Ga and Zn ordered in rows, alone and with a neighbouring defect", "what_changes": "the neighbour", "about": "These values are gathered from the members' own records, and the series may have further members that aren't given here. A pair of members is compared in the methods that have both. The methods disagree on it if two put it in opposite orders, each by more than any stated margin, and it's otherwise too close to tell if one is within that margin. Signs are counted likewise. A percentage is null where the mean size is within the margin. Agreement between methods doesn't show that they're right.", "quantities": [{"quantity": "the level above the valence band, in eV", "methods_and_checks": ["DFT, in supercells of 120 to 224 sites, with the screened hybrid HSE06, r²SCAN with 1/ε∞ of exact exchange (DD-r²SCAN), the middle-range hybrid HISS and plain r²SCAN. Each has its own band edges and its own curves, along the line between the two charges' minima. A small v is a vacancy. HSE06's levels passed their lab check, missing 55 measured ones, mostly in Si, Ge and GaN, by 0.13 eV on average (10% of the gap), while HISS's and r²SCAN's failed it. HSE06's differences within a host missed by 0.14 eV, nearly their own mean size, its only three in oxides were about 0.4 eV too shallow, and no gate oxide or silicon nitride was checked."], "members": [{"member": "N_O–v_Zn", "note": "0 is never the stable charge.", "HSE06": 2.33, "DD-r²SCAN": 2.96, "HISS": 2.88, "r²SCAN": 1.39}, {"member": "Li_Zn–N_O", "note": "It lies on site 3 of O's 4 kinds (2 Ga and 2 Zn at a mean 2.03 Å in the crystal). +1 is never the stable charge. 0 is never the stable charge.", "HSE06": 1.59, "DD-r²SCAN": 2.2, "HISS": 2.19, "r²SCAN": 0.62}, {"member": "N_O–F_i", "note": "It lies on site 1 of O's 4 kinds (2 Ga and 2 Zn at a mean 1.99 Å in the crystal). Its own record has further notes. The search for starts, in HSE06 or r²SCAN, met a state well under its own lowest N_O–F_i(+1), at this charge or another, in which the host had rearranged further or another defect had formed. That state wasn't taken as a start.", "HSE06": 1.86, "DD-r²SCAN": 2.45, "HISS": 2.44, "r²SCAN": 0.93}, {"member": "N_O–Si_Ga", "note": "It lies on site 3 of O's 4 kinds (2 Ga and 2 Zn at a mean 2.03 Å in the crystal).", "HSE06": 1.52, "DD-r²SCAN": 2.21, "HISS": 2.16, "r²SCAN": 0.68}, {"member": "N_O–Sn_Ga", "note": "It lies on site 3 of O's 4 kinds (2 Ga and 2 Zn at a mean 2.03 Å in the crystal). Its own record has further notes.", "HSE06": 1.36, "DD-r²SCAN": 2.06, "HISS": 1.99, "r²SCAN": 0.56}, {"member": "N_O–Sn_In", "note": "It lies on site 1 of In's 2 kinds (6 O at a mean 2.19 Å in the crystal) and site 2 of O's 4 kinds (1 Ga and 3 In at a mean 2.15 Å in the crystal). Its own record has further notes.", "HSE06": 0.96, "DD-r²SCAN": 1.64, "HISS": 1.57}]}, {"quantity": "the mean of the two charges' relaxation energies, in eV", "methods_and_checks": ["DFT, in supercells of 120 to 224 sites, with the screened hybrid HSE06, r²SCAN with 1/ε∞ of exact exchange (DD-r²SCAN), the middle-range hybrid HISS and plain r²SCAN. Each has its own band edges and its own curves, along the line between the two charges' minima. A small v is a vacancy. These missed their lab check: 20 in HSE06, mostly in GaN, were too large by 0.17 eV on average (53% of their mean), as an offset and not a factor, though changes within a host were good to 28%."], "members": [{"member": "N_O–v_Zn", "note": "0 is never the stable charge. HSE06's and r²SCAN's rest on an extended curve.", "HSE06": 1.39, "DD-r²SCAN": 1.49, "HISS": 1.56, "r²SCAN": 1.21}, {"member": "Li_Zn–N_O", "note": "It lies on site 3 of O's 4 kinds (2 Ga and 2 Zn at a mean 2.03 Å in the crystal). +1 is never the stable charge. 0 is never the stable charge. r²SCAN's rests on an extended curve.", "HSE06": 1.41, "DD-r²SCAN": 1.54, "HISS": 1.63, "r²SCAN": 1.12}, {"member": "N_O–F_i", "note": "It lies on site 1 of O's 4 kinds (2 Ga and 2 Zn at a mean 1.99 Å in the crystal). Its own record has further notes.", "HSE06": 1.32, "DD-r²SCAN": 1.41, "HISS": 1.46, "r²SCAN": 1.09}, {"member": "N_O–Si_Ga", "note": "It lies on site 3 of O's 4 kinds (2 Ga and 2 Zn at a mean 2.03 Å in the crystal).", "HSE06": 1.19, "DD-r²SCAN": 1.29, "HISS": 1.35, "r²SCAN": 0.94}, {"member": "N_O–Sn_Ga", "note": "It lies on site 3 of O's 4 kinds (2 Ga and 2 Zn at a mean 2.03 Å in the crystal). Its own record has further notes.", "HSE06": 1.05, "DD-r²SCAN": 1.18, "HISS": 1.25, "r²SCAN": 0.8}, {"member": "N_O–Sn_In", "note": "It lies on site 1 of In's 2 kinds (6 O at a mean 2.19 Å in the crystal) and site 2 of O's 4 kinds (1 Ga and 3 In at a mean 2.15 Å in the crystal). Its own record has further notes. r²SCAN's rests on an extended curve.", "HSE06": 1.02, "DD-r²SCAN": 1.14, "HISS": 1.24, "r²SCAN": 0.74}], "agreement": {"margin": 0.03, "all methods": {"on_each_member's_sign": {"agree": 6, "disagree": 0}, "on_each_pair's_order": {"agree": 12, "disagree": 1, "too_close_to_tell": 2}}, "DD-r²SCAN against HSE06": {"on_each_member's_sign": {"agree": 6, "disagree": 0}, "on_each_pair's_order": {"agree": 13, "disagree": 0, "too_close_to_tell": 2}, "mean_difference": 0.112, "mean_absolute_difference_as_percent_of_the_mean_size": 9.1, "mean_absolute_difference_in_changes_between_members_as_percent_of_their_mean_size": 10.0}, "HISS against HSE06": {"on_each_member's_sign": {"agree": 6, "disagree": 0}, "on_each_pair's_order": {"agree": 13, "disagree": 0, "too_close_to_tell": 2}, "mean_difference": 0.185, "mean_absolute_difference_as_percent_of_the_mean_size": 15.0, "mean_absolute_difference_in_changes_between_members_as_percent_of_their_mean_size": 19.7}, "r²SCAN against HSE06": {"on_each_member's_sign": {"agree": 6, "disagree": 0}, "on_each_pair's_order": {"agree": 12, "disagree": 0, "too_close_to_tell": 3}, "mean_difference": -0.247, "mean_absolute_difference_as_percent_of_the_mean_size": 20.1, "mean_absolute_difference_in_changes_between_members_as_percent_of_their_mean_size": 22.6}}}, {"quantity": "the classical barrier to capturing an electron, in eV, where the level is in the gap and the curves give one under 2.5", "methods_and_checks": ["DFT, in supercells of 120 to 224 sites, with the screened hybrid HSE06, r²SCAN with 1/ε∞ of exact exchange (DD-r²SCAN), the middle-range hybrid HISS and plain r²SCAN. Each has its own band edges and its own curves, along the line between the two charges' minima. A small v is a vacancy. These missed their lab check: half of 16 in HSE06 were 0.12 to 2.3 eV where the measured activation energy is under 0.09, so a high one doesn't show that the real capture is slow."], "members": [{"member": "N_O–v_Zn", "note": "0 is never the stable charge.", "DD-r²SCAN": 0.03, "HISS": 0.03}, {"member": "Li_Zn–N_O", "note": "It lies on site 3 of O's 4 kinds (2 Ga and 2 Zn at a mean 2.03 Å in the crystal). +1 is never the stable charge. 0 is never the stable charge.", "HSE06": 0.0, "DD-r²SCAN": 0.01, "HISS": 0.0, "r²SCAN": 0.0}, {"member": "N_O–F_i", "note": "It lies on site 1 of O's 4 kinds (2 Ga and 2 Zn at a mean 1.99 Å in the crystal). Its own record has further notes.", "HSE06": 0.01, "DD-r²SCAN": 0.01, "HISS": 0.0, "r²SCAN": 0.02}, {"member": "N_O–Si_Ga", "note": "It lies on site 3 of O's 4 kinds (2 Ga and 2 Zn at a mean 2.03 Å in the crystal).", "HSE06": 0.01, "DD-r²SCAN": 0.07, "HISS": 0.06, "r²SCAN": 0.0}, {"member": "N_O–Sn_Ga", "note": "It lies on site 3 of O's 4 kinds (2 Ga and 2 Zn at a mean 2.03 Å in the crystal). Its own record has further notes.", "HSE06": 0.06, "r²SCAN": 0.02}, {"member": "N_O–Sn_In", "note": "It lies on site 1 of In's 2 kinds (6 O at a mean 2.19 Å in the crystal) and site 2 of O's 4 kinds (1 Ga and 3 In at a mean 2.15 Å in the crystal). Its own record has further notes."}]}, {"quantity": "the classical barrier to capturing a hole, in eV, where the level is in the gap and the curves give one under 2.5", "methods_and_checks": ["DFT, in supercells of 120 to 224 sites, with the screened hybrid HSE06, r²SCAN with 1/ε∞ of exact exchange (DD-r²SCAN), the middle-range hybrid HISS and plain r²SCAN. Each has its own band edges and its own curves, along the line between the two charges' minima. A small v is a vacancy. These missed their lab check: half of 16 in HSE06 were 0.12 to 2.3 eV where the measured activation energy is under 0.09, so a high one doesn't show that the real capture is slow."], "members": [{"member": "N_O–v_Zn", "note": "0 is never the stable charge. DD-r²SCAN's and r²SCAN's rest on an extended curve.", "r²SCAN": 0.01}, {"member": "Li_Zn–N_O", "note": "It lies on site 3 of O's 4 kinds (2 Ga and 2 Zn at a mean 2.03 Å in the crystal). +1 is never the stable charge. 0 is never the stable charge. HSE06's, DD-r²SCAN's and r²SCAN's rest on an extended curve.", "HSE06": 0.02, "r²SCAN": 0.04}, {"member": "N_O–F_i", "note": "It lies on site 1 of O's 4 kinds (2 Ga and 2 Zn at a mean 1.99 Å in the crystal). Its own record has further notes. DD-r²SCAN's rests on an extended curve.", "HSE06": 0.08, "r²SCAN": 0.0}, {"member": "N_O–Si_Ga", "note": "It lies on site 3 of O's 4 kinds (2 Ga and 2 Zn at a mean 2.03 Å in the crystal).", "HSE06": 0.06, "r²SCAN": 0.01}, {"member": "N_O–Sn_Ga", "note": "It lies on site 3 of O's 4 kinds (2 Ga and 2 Zn at a mean 2.03 Å in the crystal). Its own record has further notes.", "HSE06": 0.07, "r²SCAN": 0.01}, {"member": "N_O–Sn_In", "note": "It lies on site 1 of In's 2 kinds (6 O at a mean 2.19 Å in the crystal) and site 2 of O's 4 kinds (1 Ga and 3 In at a mean 2.15 Å in the crystal). Its own record has further notes.", "HSE06": 0.0, "HISS": 0.04}]}]}